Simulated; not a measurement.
{"fragment": "RuO4", "formula": "RuO4", "covered_by": "H*, 18 in the cell, or 16.7 a nm²", "face": "RuAl(100)", "about": "Part of a network of reactions for the thermal atomic layer deposition of RuAl on itself. The slab was cut from the crystal at rev-vdW-DF2's lattice (a = 2.993 Å), and is 8.8 Å thick, with its lowest 57% of atoms held and Al outermost. In rev-vdW-DF2 it had the lowest surface energy of 8 endings of 5 low-index faces that aren't polar, each in its smallest cell, at chemical potentials midway between those of the film's equilibria with its two neighbouring solids. In rev-vdW-DF2's tests of this slab with Cl, CO and an adatom, a finer k-mesh than the energies' moved an energy of adsorption by up to 0.02 eV (0.9%), a wider cell (where the site was the same) by 0.02 eV (0.9%), and more held layers by 0.02 eV (1.2%), where the percentages are of those energies' mean size.", "method": "Plane-wave PAW DFT in our DFT code. rev-vdW-DF2 made the structures and vibrations, from starts that learned potentials proposed, and r²SCAN+rVV10, optB88-vdW and RPBE are single points on those structures. optB88-vdW is close kin to rev-vdW-DF2, so their agreement shows little. RPBE has no dispersion, so it binds large fragments too weakly, to the slab and to each other. A star marks what is adsorbed. Energies are electronic, with no zero-point energy unless they say so. PET-MAD ran with D3 dispersion. The slab is Al48Ru36, with its lowest 48 atoms held, in a cell of 1.07 nm² by 25 Å, with a dipole correction. Its k-mesh is 2×2 shifted for structures and 3×3 for energies, which are extrapolated from a Gaussian smearing of 0.2 eV. Each energy had a search for lower electronic states. rev-vdW-DF2's also tested for a magnet, and the other methods have spin only where it found one. In a bond or a structure the slab's atoms are marked (s) and the layer's (l), and z is from the slab's highest atom under the layer alone. Atoms count as bonded within 1.22 times the sum of their covalent radii plus 0.1 Å, and hollows of different stacking aren't told apart. Wavenumbers are with the slab held still, so by the reduced mass the stretch of a bond to one of its atoms is too low, by up to about half where that atom is much the lighter. The layer is held still too, so the stretch of a heavy atom's bond to one of its light atoms can be several times too low. The layer's copies are spectators, and whatever the equation names is added to them. Every structure has that same count, which stay whole on the slab but are arranged anew, and its energy is taken against the layer alone, as its own search arranged it, which needn't be the lowest way. What is added can squeeze the spectators into the rest of a small cell, which can cost more than on a wide face at this coverage. Only a metal atom that is added, bare or in a complex, may bond to spectators, and not if one of its ligands is their like. Any other bond to one counts as another species, and so as another step. Whether such a layer would form, or last at a process's temperature, isn't tested here.", "the_layer_alone_in_rev-vdW-DF2": {"copies_by_their_bonds": {"H to 1 Ru": 10, "H to 1 Al": 8}}, "known_errors": ["Against 9 binding energies of H, O and small molecules on Ru, Rh and Ir, derived from measurements, the mean absolute error was 0.33 eV (29% of the mean size) in rev-vdW-DF2, 0.49 (43%) in r²SCAN+rVV10, 0.33 (29%) in optB88-vdW and 0.29 (25%) in RPBE. In rev-vdW-DF2, all of them were too strong. RPBE's error is mostly that of NH₃ and two alkanes, which it binds too weakly or not at all. In rev-vdW-DF2, 7 differences between them of over 0.2 eV (0.61 on average) were 25% off, and 100% had the right sign. So rev-vdW-DF2 missed our pass mark (0.2 eV and 25%, with differences under 50% off and 85% right in sign). Trends between faces are barely tested. No measured case had a halogen, a precursor or a large ligand, or was on Mo or a compound.", "In all 26 whole reactions that were checked against tabulated enthalpies (of metal halides, carbonyls and RuO₄), all four methods put the way from the gaseous precursor to the film too far uphill, by a mean 1.6 to 1.9 eV a molecule (47% to 57% of the mean size). Their spread doesn't show this error, and how it's shared among the steps is unknown.", "That check is of clean faces. Among spectators only two values were checked, water's binding among O on Ru and CO's barrier to burning among O on Rh (with 0.44 of a layer, against the measured 0.5), and the mean absolute error was 0.18 eV (20% of the mean size) in rev-vdW-DF2, 0.33 (37%) in r²SCAN+rVV10, 0.18 (21%) in optB88-vdW and 0.27 (30%) in RPBE. These are too few for a pass.", "A lower arrangement may exist. A fragment that is no step's reactant has seldom had such a start.", "Of 161 random states and tops on covered faces, a search twice as long from another seed found one lower by over 0.1 eV for 29 (18%), by 1.12 eV at most, and only a higher one for 25. It found one for 1 of the 2 that had none.", "In 14 random cases with no spin in the narrower cells, VASP's r²SCAN+rVV10 gave the saddles' heights over their two ends within 0.008 eV of this program's on average (1.0% of their mean size), and 0.04 eV at worst."], "search": "The learned potential PET-MAD relaxed 56 starts, and then 48 changes to the lowest. The starts brought the free molecule down onto the layer or into a hole in it, or took its poses from the clean face, so a lower form may lie behind a barrier. Some were set aside, as a spectator rose out of contact with the slab (2 starts). Another learned potential relaxed the lowest again. DFT relaxed 4 of the proposed structures. The given state is from one that was taken from the path of a step.", "reaction": "RuO4(g) → RuO4*", "its_energy_eV": {"covered": {"rev-vdW-DF2": -7.34, "r²SCAN+rVV10": -8.4, "optB88-vdW": -7.69, "RPBE": -5.32, "range": "3.08 eV, 43% of their mean size (1.06 eV without RPBE)", "signs": "agree"}, "clean": {"rev-vdW-DF2": -7.87, "r²SCAN+rVV10": -8.28, "optB88-vdW": -8.34, "RPBE": -6.24}}, "rise_from_the_clean_face_eV": {"rev-vdW-DF2": 0.53, "r²SCAN+rVV10": -0.12, "optB88-vdW": 0.65, "RPBE": 0.91, "range": "1.03 eV, 186% of their mean size (0.77 eV without RPBE)", "signs": "differ"}, "entrance": "PET-MAD pressed the molecule through the layer onto the slab and lifted it off in several ways, and DFT relaxed only the highest point of the lowest one or two, with the height of its centre held and springs that keep its bonds from stretching far, which can raise it. A point whose layer then moved by over 0.8 Å is passed over, so the easiest way in may be lower. It lay 1.8 Å from the slab, and at -1.72 eV against the free molecule in rev-vdW-DF2. So no clear barrier over the gas was seen, but the potential may hide one further in. In rev-vdW-DF2 it takes 1.4 eV/Å to hold it there, so it's on a steep slope, and the top lies elsewhere.", "in_rev-vdW-DF2": {"bonded": "Ru to 2 Al and 2 Ru; O to 2 Al (×4); Ru to a spectator's H", "bonded_on_the_clean_face": "Ru to 2 Al and 2 Ru; O to 2 Al (×4)", "bonds_to_the_slab_Å": {"Ru1–Al(s)": [2.39, 2.4], "Ru1–Ru(s)": [2.94, 2.94], "O2–Al(s)": [1.83, 1.84], "O3–Al(s)": [1.83, 1.84], "O4–Al(s)": [1.82, 1.83], "O5–Al(s)": [1.82, 1.83]}, "own_bonds_Å": {"Ru1–O2": 2.08, "Ru1–O3": 2.08, "Ru1–O4": 2.12, "Ru1–O5": 2.12}, "bader_charge_e": -5.17, "bader_charges_e": {"Ru1": 0.62, "O2": -1.44, "O3": -1.44, "O4": -1.46, "O5": -1.46}, "work_function_eV": {"the_layer_alone": 5.74, "with_it": 5.45}, "wavenumbers_cm-1": "167 190 207 393 415 434 446 458 464 465 479 522 529 550 566", "to_the_nearest_spectators_Å": ["Ru1–H(l) 1.71", "O4–H(l) 2.21", "O5–H(l) 2.21"], "structure_Å": "Ru1 0.00 0.00 1.02; O2 -2.03 -0.39 1.31; O3 -0.42 2.02 1.31; O4 0.39 -2.05 1.39; O5 2.04 0.42 1.40; Ru(s) 0.71 1.14 -1.60; Ru(s) -0.78 -1.09 -1.60; Al(s) 1.99 -1.33 0.92; Al(s) -1.96 1.31 0.60; Al(s) -2.71 -1.37 -0.07; Al(s) 0.22 3.03 -0.07; Al(s) -0.27 -2.97 -0.05; Al(s) 2.64 1.39 -0.05; H(l) 0.55 -0.36 -0.56; H(l) 1.82 -3.06 0.06; H(l) 3.53 -0.51 0.06"}, "doubts": ["Some of these results are doubtful; see the notes after them."], "notes_on_the_results": {"doubts": ["RuO4*, with the layer, moves an atom of the slab by about 1.51 Å, so it doesn't simply lie on the face as that was cut.", "RuO4* on the clean face moves an atom of the slab by 0.77 Å, so it doesn't simply lie on the face as that was cut."]}, "run_times": ["a search for a fragment's layers with the learned potential PET-MAD (109 atoms): 948 s on 16 vCPUs (AMD EPYC).", "anneals by molecular dynamics, and relaxations with a learned potential, and not DFT (102 atoms): 107 s on one shared H100.", "relaxations with a learned potential, and not DFT, 2 runs (102 to 107 atoms): 1 s each on one shared H100.", "rev-vdW-DF2 relaxation of a slab in our DFT code, 9 runs (102 to 107 atoms): 36 to 153 s each on 16 vCPUs (AMD EPYC, Intel Xeon).", "rev-vdW-DF2 single point on a slab in our DFT code, with a search for lower electronic states, 5 runs (102 to 107 atoms): 15 to 637 s each on 16 vCPUs (AMD EPYC, Intel Xeon).", "a search for a fragment's poses with the learned potential PET-MAD (89 atoms): 715 s on 16 vCPUs (AMD EPYC).", "a search for a fragment's poses among spectators with the learned potential PET-MAD (107 atoms): 716 s on 16 vCPUs (Intel Xeon).", "r²SCAN+rVV10 single point on a slab in our DFT code, with a search for lower electronic states, 3 runs (102 to 107 atoms): 122 to 147 s each on 16 vCPUs (AMD EPYC).", "optB88-vdW single point on a slab in our DFT code, with a search for lower electronic states, 3 runs (102 to 107 atoms): 47 to 51 s each on 16 vCPUs (AMD EPYC).", "RPBE single point on a slab in our DFT code, with a search for lower electronic states, 3 runs (102 to 107 atoms): 24 to 36 s each on 16 vCPUs (AMD EPYC, Intel Xeon).", "rev-vdW-DF2 force constants of an adsorbate by finite differences in our DFT code (107 atoms): 466 s on 16 vCPUs (AMD EPYC).", "rev-vdW-DF2 relaxation with a molecule's height held in our DFT code, with the learned potential PET-MAD choosing the steps (107 atoms): 128 s on 16 vCPUs (AMD EPYC).", "rev-vdW-DF2 single point on a slab in our DFT code, with a search for lower electronic states (107 atoms): 263 s on 32 vCPUs (AMD EPYC).", "r²SCAN+rVV10 single point on a slab in our DFT code, with a search for lower electronic states (107 atoms): 709 s on 32 vCPUs (Intel Xeon).", "optB88-vdW single point on a slab in our DFT code, with a search for lower electronic states (107 atoms): 281 s on 32 vCPUs (Intel Xeon).", "RPBE single point on a slab in our DFT code, with a search for lower electronic states (107 atoms): 235 s on 32 vCPUs (Intel Xeon)."]}